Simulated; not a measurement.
{"formula": "SrMnZr2N4", "space_group": "Cmcm", "property": "altermagnetism and spin splitting", "method": {"name": "r²SCAN", "program": "dft", "known_error": "Its classing of a given order agreed with a second analysis for all 137 antiferromagnets in our tests, so it is as sure as the calculated order and structure."}, "notes": ["The remaining notes are on the crystal's structure and ground state.", "r²SCAN can give a metal moments that are too large, or that the real one lacks, and can choose the wrong order."], "caution": "The crystal's structure or ground state is in some doubt; see the notes after the results.", "structure": {"cell": {"a": 3.311, "b": 11.251, "c": 11.435}, "sites": [["Sr", "4c", 0, 0.1001, 0.25], ["Mn", "4c", 0, 0.8322, 0.25], ["Zr", "8f", 0, 0.3664, 0.0475], ["N", "4a", 0, 0, 0], ["N", "4c", 0, 0.4239, 0.25], ["N", "8f", 0, 0.2599, 0.6051]], "relaxed_in": "r²SCAN", "starting_structure": "a calculated one from the Alexandria database"}, "values": {"is_altermagnet": false, "largest_spin_moment_within_a_sphere_μB": 3.04}, "ground_state": {"method": "r²SCAN", "program": "dft", "energy_above_hull_meV_per_atom": 2, "magnetic_order": "antiferromagnetic"}, "notes_on_the_results": {"notes": ["In the calculated order, spins are opposed in all of the Mn–Mn pairs at 3.31 Å. The real crystal's pattern can be another.", "It isn't an altermagnet, since a translation takes one spin's atoms to the other's, which makes the two spins' bands the same at every k-point. None of the orders that were searched is one.", "The remaining notes are on the crystal's structure and ground state.", "In its magnetic order, a distortion shifts atoms by up to 0.02 Å, which is averaged out in the structure that is given.", "The ground state's bands, in r²SCAN, touch or overlap only slightly, and that functional can close a real gap."]}}